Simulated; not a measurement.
{"formula": "HgZnSe2", "space_group": "I-42d", "property": "point defect", "of": {"defect": "Al on Zn's site"}, "method": {"name": "r²SCAN+rVV10 supercell at one k-point, searched from several starting structures in PBEsol, corrected for its size, and set against HSE06's band edges", "program": "VASP 6.6.1, with our DFT code for the band edges and the permittivity, and pydefect 0.10.1 for the correction"}, "notes": ["Only the nearest neighbours are listed, so longer bonds may be left out."], "caution": "Some of these results are doubtful; see the notes after them.", "structure": {"cell": {"a": 5.914, "c": 11.631}, "sites": [["Hg", "4a", 0, 0, 0], ["Zn", "4b", 0, 0, 0.5], ["Se", "8d", 0.2815, 0.25, 0.125]], "relaxed_in": "r²SCAN+rVV10", "starting_structure": "a calculated one from the Alexandria database"}, "values": {"host_band_gap_eV": 1.0, "stable_charges": [1, 0], "further_charges_may_be_stable": true, "transition_levels": [{"charges": "+1/0", "above_valence_band_eV": 1.0, "below_conduction_band_eV": 0.0, "kind": "shallow donor"}], "formation_energy_with_fermi_level_at_valence_band_top_eV": {"+1": -0.85, "0": 0.15}, "formation_energy_with_fermi_level_in_mid_gap_eV": -0.35, "growth_for_these_energies": {"favours_the_defect": "most", "chemical_potentials_from_elements_at_0_K_eV": {"Al": -1.83, "Zn": -1.15}, "in_equilibrium_with": ["the phases into which the crystal would decompose, in its place", "elemental Hg", "solid HgSe from the Materials Project", "solid ZnSe from the Materials Project", "solid HgAl₂Se₄ from the Materials Project"]}}, "ground_state": {"method": "r²SCAN+rVV10", "program": "our DFT code", "energy_above_hull_meV_per_atom": 17, "magnetic_order": "none"}, "notes_on_the_results": {"notes": ["Charges from +1 to −1 were calculated, in a supercell of 48 atoms whose images lie 11.0 Å apart. There, at one mean-value k-point, away from Γ, VASP relaxed ten defect structures with PBEsol, and then, with r²SCAN+rVV10, the best at each charge that the defect held. A relaxation stops, often at its first step in the second functional, once it is predicted to gain under 4 meV more in the first or 8 meV in the second, and that gain is counted. One that runs out of steps may have up to 50 meV left. The size correction (after Kumagai and Oba) uses a static permittivity of 14.5 to 17.3 by axis, from our DFT code's perturbation theory with r²SCAN. That functional gives this crystal a direct gap of only 0.48 eV, so the permittivity is a rough one, from a coarse k-mesh that avoids the points of high symmetry.", "Aligned by the mean electrostatic potential, HSE06's valence-band top lies 0.28 eV below r²SCAN+rVV10's, and its conduction-band bottom 0.29 eV above r²SCAN+rVV10's, whose gap is 0.44 eV with the supercell's settings. These values leave out spin–orbit coupling, which narrows the ground state's gap by 0.08 eV. Unless it is said below, a deep level stays put while those edges move, so its depth changes by that edge's shift.", "The level (+1/0) is shallow: no deeper state of its electron was found by a search that began in PBEsol, and a hydrogen-like model with a calculated band mass of 0.076 free-electron masses binds it by under 0.01 eV.", "At a charge of +1, it has 4 Se at 2.42 Å, where Zn had 4 Se at 2.44 Å.", "These energies put the crystal 17 meV per atom above its competing phases of other formulas, which is within the functional's error, so it is taken as level with them, which narrows the chemical potentials' range or fixes them.", "At a charge of −1 the extra electrons spread widely from each of the search's usual starting structures that settled in PBEsol, whose conduction band lies too low. So four distorted starting structures were relaxed again at a k-point where that band lies 0.61 eV higher. None gave a settled structure with those electrons localised in the gap. A DX centre isn't ruled out.", "With the Fermi level less than 0.85 eV above the valence-band top its energy is below zero, so it would form until it had pushed the Fermi level back.", "The remaining notes are on the crystal's structure and ground state.", "Only estimates put some other structures of this formula higher, so one may still be lower. They rest partly on a stored DFT result in our DFT code's r²SCAN, shifted by a fit to the scale of our DFT code's r²SCAN+rVV10, and partly on a structure that a learned potential relaxed, and DFT didn't.", "In r²SCAN+rVV10, a gap as narrow as this crystal's is often half the real one, or less."], "on_the_method": {"known_error": "Twenty donors' levels were 0.15 eV from measured ones on average, but the seven deeper than 0.1 eV were 0.4 off and the worst 1.4; formation energies were 0.5 eV off for Schottky and Frenkel pairs, nearly all in halides, and a like calculation of neutral oxygen vacancies was 0.8 eV off."}}, "run_times": {"this_property": ["Our DFT code, r²SCAN single point, 2 runs (8 atoms): 8 s (75 k-points) and 15 s (200 k-points) on 4 vCPUs (AMD EPYC).", "Our DFT code, r²SCAN single point with band energies, 2 runs (8 atoms, 147 k-points): 8 s (bands at 3 k-points) and 23 s (bands at 70 k-points) on 4 vCPUs (AMD EPYC).", "Our DFT code, HSE06 single point (8 atoms, 75 k-points): 44 s on 16 vCPUs (Intel Xeon).", "Our DFT code, r²SCAN single point with band energies (8 atoms, 5×5×5 k-mesh, bands at 4 k-points): 14 s on 4 vCPUs (Intel Xeon).", "Our DFT code, r²SCAN DFPT permittivity and Born charges with their ground state (8 atoms, 75 k-points): 23 min on 4 vCPUs (Intel Xeon).", "Our DFT code, r²SCAN DFPT Γ-point phonons with their ground state (8 atoms, 75 k-points): 12 min on 16 vCPUs (Intel Xeon).", "pydefect, finite-size charge corrections, 9 runs: 2 to 3 s each on 4 vCPUs (AMD EPYC), summing to 19 s.", "Its runs, timed or not, include those on the perfect crystal, and any on an element, but not those behind its hull of competing phases."]}}